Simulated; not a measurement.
{"formula": "InN", "space_group": "P6_3mc", "property": "point defect", "of": {"defect": "Ce on In's site"}, "method": {"name": "HSE06 supercell at one k-point, with the atoms relaxed from where r²SCAN left them after a search in PBEsol, and corrected for its size, with r²SCAN's changes of energy in a larger supercell of 140 atoms", "program": "VASP 6.6.1, with our DFT code for the band gap and the permittivities, and pydefect 0.10.1 for the correction", "known_error": "Levels of a 4f shell weren't checked against measurement, but in r²SCAN Eu's lay 1.1 and 2.9 eV nearer the valence band, in two crystals, than an empirical model of spectra puts them; those tests had no larger supercell, no relaxation in the hybrid and no host whose gap r²SCAN closes."}, "notes": ["Charges from +1 to −1 were calculated, in a supercell of 72 atoms whose images lie 10.6 Å apart. There, at one mean-value k-point, away from Γ, VASP relaxed eight defect structures with PBEsol, and then, with r²SCAN, the best at each charge that the defect held. A relaxation stops, often at its first step in the second functional, once it is predicted to gain under 4 meV more in the first or 8 meV in the second, and that gain is counted. One that runs out of steps may have up to 50 meV left. The size correction (after Kumagai and Oba) uses a static permittivity of 13.3 to 15.8 by axis, from our DFT code's perturbation theory with r²SCAN. That functional gives this crystal a direct gap of only 0.07 eV, so the permittivity is a rough one, from a coarse k-mesh that avoids the points of high symmetry.", "A shallow level's depth isn't the hybrid's own, since the model takes its mass and permittivity from the study in r²SCAN."], "caution": "Some of these results are doubtful; see the notes after them.", "values": {"host_band_gap_eV": 0.67, "stable_charges": [1, 0], "further_charges_may_be_stable": true, "transition_levels": [{"charges": "+1/0", "above_valence_band_eV": 0.67, "below_conduction_band_eV": 0.0, "kind": "shallow donor"}]}, "structure": {"cell": {"a": 3.548, "c": 5.722}, "sites": [["In", "2b", "1/3", "2/3", 0], ["N", "2b", "1/3", "2/3", 0.3794]], "relaxed_in": "r²SCAN", "starting_structure": "a measured one from the Crystallography Open Database"}, "ground_state": {"method": "r²SCAN", "program": "our DFT code", "energy_above_hull_meV_per_atom": 0, "magnetic_order": "none"}, "notes_on_the_results": {"notes": ["VASP then relaxed the perfect cell and two of the defect's structures in HSE06, on the same lattice. The perfect cell's atoms moved by up to 0.01 Å, which gained 0.00 eV, and the defect's structures were given the same moves beforehand. The valence-band top is the perfect cell's highest level, moved by r²SCAN's step from its k-point to the true top, and the gap of 0.7 eV is HSE06's by our DFT code.", "With r²SCAN, VASP also relaxed the states that are stable or nearly so in a larger supercell, of 140 atoms whose images lie 13.6 Å apart, and corrected them likewise. That changed their energies by +0.03 eV at +1. HSE06 wasn't run in that cell, and its energies at those charges are given the same changes.", "As the Fermi level rises through the gap, the defect's charge goes from +1 to 0. (+1/0) is shallow: no deeper state of its electron was found, and a hydrogen-like model with a calculated band mass of 0.062 free-electron masses binds it by under 0.01 eV. No negative state was found to be stable in the gap.", "Counting from the valence-band top, the study from r²SCAN's energies, in the same gap, has (+1/0) shallow, under 0.01 eV from the conduction-band bottom by a hydrogen-like model.", "At a charge of +1, it has 4 N at 2.20 to 2.24 Å, where In had 4 N at 2.16 Å.", "The defect's own relaxation in HSE06 gained 0.03 eV at +1 and 0.21 eV at 0.", "Where Ce has a partly filled d or f shell, its levels are less sure, since its starting structures and spins are r²SCAN's, and a hybrid too can misplace such a shell. Spin–orbit coupling is left out, though it is strong in the f shell of Ce.", "A DX centre isn't ruled out, since the search has missed that deep state of charge −1 in other such donors. With so narrow a gap in r²SCAN the bands are far from parabolic, so the band mass is rough, and so is a shallow level's depth. Only the nearest neighbours are listed, so longer bonds may be left out.", "The remaining notes are on the crystal's structure and ground state.", "In r²SCAN, a gap as narrow as this crystal's is often half the real one, or less."]}, "run_times": {"this_property": ["Our DFT code, r²SCAN single point, 2 runs (4 atoms): 3 s (196 k-points) and 9 s (4,332 k-points) on 4 vCPUs (AMD EPYC).", "Our DFT code, HSE06 single point with band energies, 2 runs (4 atoms, 320 k-points): 15 s (bands at 1 k-point) and 22 s (bands at 3 k-points) on 16 vCPUs (AMD EPYC).", "Our DFT code, r²SCAN single point with band energies (4 atoms, 320 k-points, bands at 4 k-points): 4 s on 4 vCPUs (AMD EPYC).", "Our DFT code, r²SCAN DFPT permittivity and Born charges with their ground state (4 atoms, 144 k-points): 38 s on 4 vCPUs (AMD EPYC).", "Our DFT code, r²SCAN DFPT Γ-point phonons with their ground state (4 atoms, 144 k-points): 2.7 min on 4 vCPUs (AMD EPYC).", "pydefect, finite-size charge corrections, 11 runs: 2 to 3 s each on 4 vCPUs (AMD EPYC), summing to 26 s.", "Its runs, timed or not, include those on the perfect crystal, and the semilocal search for the defect's structures."]}}